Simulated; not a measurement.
{"formula": "Ba3Sr3Sb2As4", "space_group": "P-62m", "property": "Bader charges", "method": {"name": "r²SCAN+rVV10, with Bader's analysis of the density", "program": "our DFT code", "known_error": "In our tests on over 100 crystals, our DFT code's and VASP's mean charges of an element differed by 0.01 e in the median, and by about 0.3 e at most, in perchlorates, where our DFT code's match a calculation with all the electrons."}, "notes": ["A Bader charge is not an oxidation state: in a salt it's usually smaller, and in an alloy it also counts how the atoms share the space.", "Our own script averages the atoms' charges, and gives any maximum of the density on a bond between two like atoms of a non-metal or metalloid to those atoms.", "The values leave out spin–orbit coupling.", "The remaining notes are on the crystal's structure and ground state.", "With spin–orbit coupling a gap in r²SCAN+rVV10 is usually too narrow, so it needn't be nearer the real one than the gap without."], "caution": "The crystal's structure or ground state is in some doubt; see the notes after the results.", "structure": {"cell": {"a": 8.626, "c": 6.579}, "sites": [["Ba", "3f", 0.3696, 0, 0], ["Sr", "3g", 0.6729, 0, 0.5], ["Sb", "2e", 0, 0, 0.2187], ["As", "4h", "1/3", "2/3", 0.307]], "relaxed_in": "r²SCAN+rVV10", "starting_structure": "a calculated one from the Open Quantum Materials Database"}, "values": {"mean_charges_e": {"Ba": 1.31, "Sr": 1.4, "Sb": -1.33, "As": -1.37}, "mean_basin_volumes_Å3": {"Ba": 30.9, "Sr": 21.6, "Sb": 50.4, "As": 41.4}}, "ground_state": {"method": "r²SCAN+rVV10", "program": "our DFT code", "energy_above_hull_meV_per_atom": 14, "magnetic_order": "none"}, "notes_on_the_results": {"notes": ["The remaining notes are on the crystal's structure and ground state.", "In r²SCAN+rVV10, a gap as narrow as this crystal's is often half the real one, or less."]}, "run_times": {"this_property": ["Our DFT code, r²SCAN+rVV10 single point with Bader charges (12 atoms, 150 k-points): 45 s on 4 vCPUs (AMD EPYC)."]}}